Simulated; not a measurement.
{"formula": "MnGa2O4", "space_group": "Fd-3m", "property": "Bader charges", "method": {"name": "r²SCAN+U (U = 1.7 eV on Mn), with Bader's analysis of the density", "program": "our DFT code", "known_error": "In our tests on over 100 crystals, our DFT code's and VASP's mean charges of an element differed by 0.01 e in the median, and by about 0.3 e at most, in perchlorates, where our DFT code's match a calculation with all the electrons."}, "notes": ["A Bader charge is not an oxidation state: in a salt it's usually smaller, and in an alloy it also counts how the atoms share the space.", "Our own script averages the atoms' charges, and gives any maximum of the density on a bond between two like atoms of a non-metal or metalloid to those atoms.", "The remaining notes are on the crystal's structure and ground state.", "In our tests on oxides of divalent Mn or Ni, the gap in r²SCAN with a U was mostly too narrow, by up to 1.8 eV.", "r²SCAN+U can choose the wrong magnetic order, or give one to a crystal that really has none."], "values": {"mean_charges_e": {"Mn": 1.49, "Ga": 1.98, "O": -1.36}, "mean_basin_volumes_Å3": {"Mn": 11.9, "Ga": 7.1, "O": 12.4}}, "structure": {"origin_choice": 2, "cell": {"a": 8.454}, "sites": [["Mn", "8a", 0.125, 0.125, 0.125], ["Ga", "16d", 0.5, 0.5, 0.5], ["O", "32e", 0.2642, 0.2642, 0.2642]], "relaxed_in": "r²SCAN+U (U = 1.7 eV on Mn)", "starting_structure": "a calculated one from the Open Quantum Materials Database"}, "ground_state": {"method": "r²SCAN+U", "program": "our DFT code", "energy_above_hull_meV_per_atom": 0, "magnetic_order": "antiferromagnetic"}, "run_times": {"this_property": ["Our DFT code, r²SCAN+U single point with Bader charges (14 atoms, 7×7×7 k-mesh, spin-polarised): 29 s on 4 vCPUs (AMD EPYC)."]}}